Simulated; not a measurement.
{"molecule": "TaCl3", "what": "How tantalum trichloride ionises, takes up an electron and breaks into ions, in the gas", "formula": "Cl3Ta", "about": "Each species is calculated as one molecule in vacuum, in its lowest form found. Molecules are chosen to fill series, and some have never been made.", "series": ["The ions of MCl3, in the gas", "The ions of TaCl2X, in the gas", "The ions of TaX3, in the gas", "The ions of TaHₙCl3, in the gas", "The ions of TaH₃₋ₙClₙ, in the gas", "The ions of TaMe₃₋ₙClₙ, in the gas", "The ions of TaFₙCl3, in the gas", "The ions of TaF₃₋ₙClₙ, in the gas", "The ions of TaClₙ, in the gas", "The ions of TaCl3Brₙ, in the gas", "The ions of TaCl₃₋ₙBrₙ, in the gas", "The ions of TaCl₃₋ₙIₙ, in the gas", "The ions of TaCl₃₋ₙ(NH2)ₙ, in the gas", "The ions of TaCl₃₋ₙ(NMe2)ₙ, in the gas", "The ions of TaCl₃₋ₙ(OH)ₙ, in the gas", "The ions of TaCl₃₋ₙ(OMe)ₙ, in the gas", "The ions of TaCl₃₋ₙ(OEt)ₙ, in the gas", "The ions of TaCl3(OiPr)ₙ, in the gas", "Ions by the loss of Cl from MCl3, in the gas", "Ions by the loss of Cl from TaCl2X, in the gas", "Ions by the loss of X from TaCl2X, in the gas", "Ions by the loss of X from TaX3, in the gas", "Ions by the loss of Cl from TaHₙCl3, in the gas", "Ions by the loss of Cl from TaH₃₋ₙClₙ, in the gas", "Ions by the loss of Cl from TaFₙCl3, in the gas", "Ions by the loss of Cl from TaF₃₋ₙClₙ, in the gas", "Ions by the loss of Cl from TaClₙ, in the gas", "Ions by the loss of Cl from TaCl3Brₙ, in the gas", "Ions by the loss of Cl from TaCl₃₋ₙBrₙ, in the gas", "Ions by the loss of Cl from TaCl3(OiPr)ₙ, in the gas"], "method": {"program": "PySCF 2.15.1, with density fitting. Our own code converges most of its orbitals, by direct minimisation, moves the atoms, and does some of its sums in a faster order.", "structures": "Relaxed in ωB97X-D3(BJ) and def2-TZVP (def2-SVP on C and H past 12 atoms), with core potentials beyond Kr, and with diffuse s and p functions for an anion. Differences of its forces gave the harmonic vibrations. Hirshfeld's charges and spins rest on spherical, spin-restricted Hartree–Fock atoms in their ground configurations, with fractional fillings.", "search": "A neutral's shapes, conformers and spins were searched with the learned potential OrbMol-v2, and then with DFT. Each ion was relaxed in its likely spins, first in def2-SVP, from the neutral's structure, from forms that the potential proposed and, with up to 8 atoms, from stretched and bent ones. It's the lowest form that any start reached, even if its bonds changed. Other isomers weren't searched for, and may lie lower.", "energies": "Differences of single points on those structures, with all electrons and scalar relativity (X2C), in x2c-TZVPPall with diffuse s, p and d functions (on H, x2c-TZVPall with a diffuse s). Each electronic state is the lowest found in ωB97X-D3(BJ), and the other methods start from it. Open shells are unrestricted, and so is a singlet where that was found to lower it. The main method is ωB97M-V, whose VV10 term is added after convergence, and B2GP-PLYP is a double hybrid. Each species has the spin that is lowest in ωB97M-V, unless all three other functionals put another lower. PBE0, and r²SCAN more so, tend to spread a hole or an extra electron too widely, which makes such ions too stable. An anion counts only if it holds its electron, in ωB97M-V and at its own structure, since the energy of one that doesn't depends on the basis.", "CCSD(T)": "On BHandHLYP's determinant of the same state, in x2c-QZVPPall with diffuse s to f functions (on H, x2c-TZVPPall with diffuse s and p). The empty orbitals are cut to the natural ones with fillings over about 10⁻⁴, and MP2 adds the rest. The valence is correlated, with the outer core of groups 1 to 12 and the filled d shell of groups 13 and 14. It isn't extrapolated to a complete basis.", "shared_terms": "Every method's value includes the same spin–orbit shift, from two-component X2C with Boettger's screening, in a split-valence basis, with 30% exact and 70% non-collinear Slater exchange, whose spin part is scaled where a transition metal's spin would otherwise change. In tests that scaling itself lowered a state by up to 0.14 eV (2% of an ionisation energy), and which states had it isn't recorded. The shift can also miss much of a degenerate level's lowering, which matters most in small radicals of heavy metals. Adiabatic values and thresholds are for 0 K, with the same unscaled zero-point energies. Vertical ones have none. An affinity is positive where the anion lies below the neutral.", "neutrals_whose_search_was_refined_in_PBE0-D3(BJ)_in_dft": ["TaCl3", "TaCl2"]}, "checks_against_measurements": ["On 24 measured vertical ionisation energies of transition metals' compounds (d⁰ and d¹⁰ halides and oxides, metallocenes and two carbonyls), ωB97M-V is off by a mean of 0.22 eV (2.3%), which passes the limit of 5% that was set beforehand, as do its trends. It had no case like this one, so this counts as unchecked.", "On 23 measured adiabatic ionisation energies of transition metals' compounds (small oxides, carbonyls, Cp compounds and three monofluorides), ωB97M-V is off by a mean of 0.22 eV (2.9%), which passes the limit of 5% that was set beforehand, as do its trends. It had no case like this one, so this counts as unchecked.", "On 36 measured adiabatic electron affinities of transition metals' compounds (mostly oxides and carbonyls, with only two halides), ωB97M-V is off by a mean of 0.20 eV (9.8%), which passes the limit of 12% that was set beforehand, as do its trends. It had no case like this one, so this counts as unchecked.", "On 14 measured vertical detachment energies (two thirds of them of metal halides' closed-shell anions), ωB97M-V is off by a mean of 0.13 eV (2.7%), but that is too few to judge. It gave no value for 1 more. Its mean signed error is -2.0%, and its largest is 0.22 eV. Its differences between related molecules are 17% off, and 5 of the 5 that are clearly not zero have the right sign. The other methods' mean errors are PBE0-D3(BJ) 11.1% on 14, r²SCAN-D4 15.0% on 14, B2GP-PLYP-D3(BJ) 5.4% on 14, CCSD(T) 1.2% on 14.", "On 16 measured thresholds of dissociative ionisation (of halomethanes, three hydrides and three carbonyls), ωB97M-V is off by a mean of 0.25 eV (2.1%), which passes the limit of 3% that was set beforehand, as do its trends. It had no case like this one, so this counts as unchecked.", "Vertical affinities and the other thresholds have no check of their own."], "check_of_the_search": "120 of these molecules, of up to 25 atoms, were drawn at random and calculated again from other starts, with twice the search. Of 63 main-group ones, 59 kept their ionisation energies and adiabatic affinity within 0.05 eV (about 0.5% of an ionisation energy), and in 1 a value changed by over 0.2 eV or only one search found the ion. Of 57 with a transition metal, 54 kept their ionisation energies and adiabatic affinity within 0.05 eV (about 0.5% of an ionisation energy), and in none a value changed by over 0.2 eV or only one search found the ion.", "check_in_a_second_code": "Psi4 1.11 repeated ωB97M-V's single points for 56 small molecules drawn at random, from its own first guess and with no search for the electronic state. Of 99 adiabatic ionisation energies and affinities, 88 agree within 0.02 eV (about 0.2% of an ionisation energy, or 1% of an affinity), and 9 differ by over 0.1 eV. In 8 of those Psi4's total energies are the higher, as they would be if it stopped in a higher state. The median difference is 0.3 meV. ", "doubts": ["Some of these results are doubtful; see the notes after them."], "ionisation": {"vertical_ionisation_energy": {"eV": {"ωB97M-V": 7.82, "PBE0-D3(BJ)": 7.65, "r²SCAN-D4": 7.6, "B2GP-PLYP-D3(BJ)": 7.61, "CCSD(T)": 7.68}, "agreement": "They agree on its sign, and span 0.22 eV (3% of ωB97M-V's).", "of_which_eV": {"spin–orbit": 0.16}}, "adiabatic_ionisation_energy": {"eV": {"ωB97M-V": 7.69, "PBE0-D3(BJ)": 7.52, "r²SCAN-D4": 7.49, "B2GP-PLYP-D3(BJ)": 7.5, "CCSD(T)": 7.59}, "agreement": "They agree on its sign, and span 0.20 eV (3% of ωB97M-V's).", "of_which_eV": {"zero-point": 0.02, "spin–orbit": 0.16}}, "the_ion's_relaxation_from_the_neutral's_structure_in_ωB97M-V_eV": -0.14, "the_orbital_that_is_emptied_in_ωB97M-V": {"percent_on": {"Ta 5d": 71, "Ta 6s": 24}, "rms_radius_Å": 1.5, "note": "One of the two states is a broken-symmetry singlet, which can make this orbital too local.", "without_that_electron_it_is_a": "doublet"}}, "attachment": {"vertical_electron_affinity": {"eV": {"ωB97M-V": 1.05, "PBE0-D3(BJ)": 1.1, "r²SCAN-D4": 1.04, "B2GP-PLYP-D3(BJ)": 1.07, "CCSD(T)": 1.14}, "agreement": "They agree on its sign, and span 0.10 eV (10% of ωB97M-V's).", "of_which_eV": {"spin–orbit": -0.05}}, "adiabatic_electron_affinity": {"eV": {"ωB97M-V": 1.27, "PBE0-D3(BJ)": 1.42, "r²SCAN-D4": 1.28, "B2GP-PLYP-D3(BJ)": 1.24, "CCSD(T)": 1.3}, "agreement": "They agree on its sign, and span 0.18 eV (14% of ωB97M-V's).", "of_which_eV": {"zero-point": 0.02, "spin–orbit": -0.17}}, "anion's_vertical_detachment_energy": {"eV": {"ωB97M-V": 1.76, "PBE0-D3(BJ)": 1.82, "r²SCAN-D4": 1.75, "B2GP-PLYP-D3(BJ)": 1.7, "CCSD(T)": 1.75}, "agreement": "They agree on its sign, and span 0.12 eV (7% of ωB97M-V's).", "of_which_eV": {"spin–orbit": -0.12}}, "the_ion's_relaxation_from_the_neutral's_structure_in_ωB97M-V_eV": -0.31, "the_extra_electron's_orbital_in_the_relaxed_anion_in_ωB97M-V": {"percent_on": {"Ta 5d": 83, "Cl 3p": 13, "beyond the free atoms' filled and partly filled shells": 5}, "rms_radius_Å": 1.5, "without_that_electron_it_is_a": "triplet"}}, "breaking": {"a_threshold_is": "The least energy that an electron has to bring, for two parts at rest in their lowest forms. An ion can appear later than that, since no barrier or rate of breaking is calculated, and attachment happens only at the molecule's resonances, which aren't calculated either. A negative threshold means that the step gives out energy. To break a bond into neutrals or an ion pair, an electron usually has to excite the molecule first, which can take several eV more than the energy given. Only the breaks that are listed were calculated, and another, such as one within a ligand or the loss of H2 or HX, may need less.", "breaks": [{"parts": [{"species": "TaCl2", "name": "tantalum dichloride", "spins": {"TaCl2": "quartet", "TaCl2⁺": "triplet", "TaCl2⁻": "triplet"}, "in_ωB97M-V_eV": {"adiabatic ionisation energy": 7.72, "adiabatic electron affinity": 1.7}}, {"species": "Cl", "name": "chlorine atom", "spins": {"Cl": "doublet", "Cl⁺": "triplet", "Cl⁻": "singlet"}, "in_ωB97M-V_eV": {"adiabatic ionisation energy": 12.99, "adiabatic electron affinity": 3.59}}], "thresholds": [{"bond dissociation energy at 0 K": "TaCl3 → TaCl2 + Cl", "eV": {"ωB97M-V": 4.96, "PBE0-D3(BJ)": 4.75, "r²SCAN-D4": 4.91, "B2GP-PLYP-D3(BJ)": 4.87, "CCSD(T)": 4.79}, "agreement": "They agree on its sign, and span 0.21 eV (4% of ωB97M-V's).", "of_which_eV": {"zero-point": -0.04, "spin–orbit": 0.13}}, {"dissociative ionisation": "e⁻ + TaCl3 → TaCl2⁺ + Cl + 2 e⁻", "eV": {"ωB97M-V": 12.68, "PBE0-D3(BJ)": 12.51, "r²SCAN-D4": 12.61, "B2GP-PLYP-D3(BJ)": 12.58, "CCSD(T)": 12.61}, "agreement": "They agree on its sign, and span 0.17 eV (1% of ωB97M-V's).", "of_which_eV": {"zero-point": -0.02, "spin–orbit": 0.02}, "dissociation_energy_of_TaCl3⁺_into_these_in_ωB97M-V_eV": 4.99}, {"dissociative ionisation": "e⁻ + TaCl3 → TaCl2 + Cl⁺ + 2 e⁻", "eV": {"ωB97M-V": 17.95, "PBE0-D3(BJ)": 17.73, "r²SCAN-D4": 17.94, "B2GP-PLYP-D3(BJ)": 17.76, "CCSD(T)": 17.69}, "agreement": "They agree on its sign, and span 0.26 eV (1% of ωB97M-V's).", "of_which_eV": {"zero-point": -0.04, "spin–orbit": 0.15}, "dissociation_energy_of_TaCl3⁺_into_these_in_ωB97M-V_eV": 10.26}, {"dissociative attachment": "e⁻ + TaCl3 → TaCl2⁻ + Cl", "eV": {"ωB97M-V": 3.26, "PBE0-D3(BJ)": 3.41, "r²SCAN-D4": 3.71, "B2GP-PLYP-D3(BJ)": 3.31, "CCSD(T)": 3.17}, "agreement": "They agree on its sign, and span 0.54 eV (17% of ωB97M-V's).", "of_which_eV": {"zero-point": -0.04, "spin–orbit": 0.06}, "dissociation_energy_of_TaCl3⁻_into_these_in_ωB97M-V_eV": 4.53}, {"dissociative attachment": "e⁻ + TaCl3 → TaCl2 + Cl⁻", "eV": {"ωB97M-V": 1.38, "PBE0-D3(BJ)": 1.23, "r²SCAN-D4": 1.34, "B2GP-PLYP-D3(BJ)": 1.36, "CCSD(T)": 1.27}, "agreement": "They agree on its sign, and span 0.15 eV (11% of ωB97M-V's).", "of_which_eV": {"zero-point": -0.04, "spin–orbit": 0.17}, "dissociation_energy_of_TaCl3⁻_into_these_in_ωB97M-V_eV": 2.65}, {"ion pair": "e⁻ + TaCl3 → TaCl2⁺ + Cl⁻ + e⁻", "eV": {"ωB97M-V": 9.1, "PBE0-D3(BJ)": 8.99, "r²SCAN-D4": 9.04, "B2GP-PLYP-D3(BJ)": 9.07, "CCSD(T)": 9.09}, "agreement": "They agree on its sign, and span 0.11 eV (1% of ωB97M-V's).", "of_which_eV": {"zero-point": -0.02, "spin–orbit": 0.06}}]}], "notes": ["In ωB97M-V the lowest dissociative ionisation here is e⁻ + TaCl3 → TaCl2⁺ + Cl + 2 e⁻, at 12.68 eV. It's the lowest in the other methods too.", "In ωB97M-V the lowest dissociative attachment here is e⁻ + TaCl3 → TaCl2 + Cl⁻, at 1.38 eV. It's the lowest in the other methods too."]}, "structures": [{"species": "TaCl3", "spin": "singlet", "⟨S²⟩_in_ωB97M-V": 0.43, "spins_relaxed": ["singlet", "triplet"], "electronic_energies_of_other_low_spins_over_this_one_eV": {"triplet": {"ωB97M-V": 0.1, "PBE0-D3(BJ)": -0.03, "r²SCAN-D4": 0.03, "B2GP-PLYP-D3(BJ)": 0.05}}, "in_ωB97X-D3(BJ)": {"parts": [{"part": "Ta", "count": 1, "Hirshfeld_charge_e": 0.37, "Hirshfeld_spin": 0.0}, {"part": "Cl", "count": 3, "distances_Å": {"Ta–Cl": 2.258}, "Hirshfeld_charge_e": -0.13, "Hirshfeld_spin": 0.0}], "angles_degrees": {"Cl–Ta–Cl": [117, 122]}, "zero_point_energy_eV": 0.088, "harmonic_wavenumbers_cm⁻¹": "34 85 91 390 390 427", "atoms_Å": "Ta 0.000 0.000 0.000; Cl 1.056 -1.376 -1.446; Cl 0.036 2.236 -0.264; Cl -1.089 -0.981 1.717"}}, {"species": "TaCl3⁺", "spin": "doublet", "⟨S²⟩_in_ωB97M-V": 0.75, "starts_relaxed": {"by the learned potential": 18, "by DFT": 7}, "in_ωB97X-D3(BJ)": {"parts": [{"part": "Ta", "count": 1, "Hirshfeld_charge_e": 0.83, "Hirshfeld_spin": 0.99}, {"part": "Cl", "count": 3, "distances_Å": {"Ta–Cl": 2.202}, "Hirshfeld_charge_e": 0.06, "Hirshfeld_spin": 0.0}], "angles_degrees": {"Cl–Ta–Cl": [120]}, "zero_point_energy_eV": 0.104, "harmonic_wavenumbers_cm⁻¹": "32 104 106 458 487 487", "atoms_Å": "Ta 0.000 0.000 0.000; Cl 1.150 -1.277 -1.377; Cl 0.006 2.187 -0.264; Cl -1.126 -0.906 1.662"}}, {"species": "TaCl3⁻", "spin": "quartet", "⟨S²⟩_in_ωB97M-V": 3.76, "spins_relaxed": ["doublet", "quartet"], "electronic_energies_of_other_low_spins_over_this_one_eV": {"doublet": {"ωB97M-V": 0.1, "PBE0-D3(BJ)": 0.31, "r²SCAN-D4": 0.22, "B2GP-PLYP-D3(BJ)": 0.08}}, "starts_relaxed": {"by the learned potential": 36, "by DFT": 14}, "in_ωB97X-D3(BJ)": {"parts": [{"part": "Ta", "count": 1, "Hirshfeld_charge_e": 0.07, "Hirshfeld_spin": 2.66}, {"part": "Cl", "count": 3, "distances_Å": {"Ta–Cl": 2.388}, "Hirshfeld_charge_e": -0.36, "Hirshfeld_spin": 0.11}], "angles_degrees": {"Cl–Ta–Cl": [120]}, "zero_point_energy_eV": 0.072, "harmonic_wavenumbers_cm⁻¹": "45 70 72 318 330 330", "atoms_Å": "Ta 0.000 0.000 0.000; Cl 0.503 -1.031 2.094; Cl 1.384 -0.409 -1.901; Cl -1.892 1.442 -0.197"}}], "notes_on_the_results": {"doubts": ["The methods disagree on the spin of TaCl3: the triplet is lower in PBE0-D3(BJ), by up to 0.03 eV. The relaxed TaCl3 is taken as the singlet in every method.", "In ωB97M-V, TaCl3 is a mixture of spins (⟨S²⟩ is 0.43, against 0.00 for a pure singlet), and no energy is corrected for that.", "The doublet of TaCl3⁻ lies too close to its quartet to be sure of its spin.", "The methods disagree on the spin of TaCl2: the doublet is lower in ωB97M-V, by up to 0.03 eV. The relaxed TaCl2 is taken as the quartet in every method.", "The methods disagree on the spin of TaCl2⁻: the singlet is lower in r²SCAN-D4, by up to 0.10 eV. The relaxed TaCl2⁻ is taken as the triplet in every method.", "In the reference determinant of CCSD(T), TaCl3⁻ at the neutral's structure is a mixture of spins (⟨S²⟩ is 1.05, against 0.75 for a pure doublet), which makes CCSD(T) and B2GP-PLYP-D3(BJ) less sure."]}, "run_times": ["ωB97X-D3(BJ) relaxations of a neutral species, with its vibrations, and its single points in four functionals and with spin–orbit coupling, and its ions at that structure, its Hartree–Fock orbitals and its dipole in small fields, in PySCF, 3 runs (1 to 4 atoms): 20 to 1,350 s each on 4 vCPUs (AMD EPYC).", "CCSD(T) in a quadruple-zeta basis, in PySCF, 6 runs (4 atoms): 486 to 1,594 s each on 16 vCPUs (AMD EPYC).", "search over the ions' shapes, conformers and spins, with the learned potential OrbMol-v2, 2 runs (3 to 4 atoms): 21 s each on 4 vCPUs (AMD EPYC).", "ωB97X-D3(BJ) relaxations of a cation, with its vibrations, and its single points in four functionals and with spin–orbit coupling, in PySCF, 3 runs (1 to 4 atoms): 14 to 685 s each on 4 vCPUs (AMD EPYC, Intel Xeon).", "ωB97X-D3(BJ) relaxations of an anion, with its vibrations, and its single points in four functionals and with spin–orbit coupling, in PySCF, 3 runs (1 to 4 atoms): 13 to 2,117 s each on 4 vCPUs (AMD EPYC, Intel Xeon).", "CCSD(T) in a quadruple-zeta basis, in PySCF, 6 runs (3 atoms): 155 to 447 s each on 8 vCPUs (AMD EPYC, Intel Xeon).", "CCSD(T) in a quadruple-zeta basis, in PySCF, 3 runs (1 atoms): 6 to 10 s each on 4 vCPUs (AMD EPYC).", "a repeat of two charges' ωB97M-V single points, for the orbital between them, in PySCF, 2 runs (4 atoms): 95 to 120 s each on 4 vCPUs (Intel Xeon)."]}